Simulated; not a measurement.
{"film": "amorphous In–Ga–Zn oxide (In:Ga:Zn = 4:2:3)", "defect": "one H in an oxygen vacancy", "series": "Single H atoms in oxygen vacancies in amorphous In–Ga–Zn oxide (In:Ga:Zn = 4:2:3), from site to site", "method": "Plane-wave PAW DFT in our DFT code, at the one k-point (¼, ¼, ¼) and at the film's own fixed lattice. r²SCAN found the structures, with the middle of a smooth cutoff at 330 eV in the searches and then at 540 eV. HSE06, DD-PBE0 and HISS are single points at those structures, at 510 eV. DD-PBE0 has 1/ε∞ = 0.267 of exact exchange, by the film's calculated ε∞, and HISS is a double range-separated hybrid. An even number of electrons was relaxed without spin, and then tested for a lower magnetic state in r²SCAN, but in the hybrids only at saddles with a narrow gap. \"HSE06, relaxed\" is no single point, but has each structure converged again in HSE06. At each charge DFT relaxed starting structures about the site, and for a full shell that stayed there a learned potential proposed more. The lowest form at the site was taken, which needn't be the lowest in the cell. Where hops were searched, it then settled, step by step, into any lower minimum that it reaches with its electrons kept, either over less than 0.2 eV or, if that minimum is no hop away, by a way no higher than its lowest hop. Values are for the settled form unless they say otherwise. Only forms with the H on metal were searched, and a hydroxyl beside trapped electrons may lie lower. Further electrons count as the defect's if a metal within 4.2 Å of the H has a good share of them, so their trap may be a new bond beside it. Some starts at −1 moved metals or an O by 1 to 3 Å to make room for one, and how fast such a form arises is unknown. The learned potential followed up only the first round of those starts, and only where that gave a new or lower form. A formation energy has the Fermi level at the conduction edge, counts O from ½O₂ and H from ½H₂ at rest, and has Kumagai and Oba's correction for a charge's images. A level (q/q′) is the Fermi level at which those charges tie. Levels are counted from the same method's conduction edge in the perfect cell, with its atoms at rest, so a negative one is in the gap and a positive one in the band. That edge is at Γ, from a 2×2×2 mesh. Electrons that spread over more than a quarter of the atoms are the band's, and give no value. Atoms' shares and charges, lengths and harmonic wavenumbers are r²SCAN's. A free energy adds the ideal gas and three modes for each atom that comes or goes, and no other change in the film's vibrations or edges. To see whether the glass itself had relaxed, each full shell's form was undone, with any missing O put back in the best of up to 25 holes. A form one hop away wasn't, and may include such a gain. It's the end of one of the lowest few hops, and others may end lower. In, Ga and Zn count as bonded to O within 2.65, 2.35 and 2.5 Å, and to H within 2.45, 2.2 and 2.25. A bond to O is broken or made if it passes that by 0.15 Å on both sides. Coordinates are in Å from the O, the vacant site, the H or the middle of two H.", "film's_making": "The film is modelled by 6 cubic, periodic and stoichiometric cells of 168 atoms, with no surface and no hydrogen of their own. A learned potential cooled each from a melt, at 10 K/ps from 1,900 to 700 K, at no pressure. 2 more of this film's cells were dropped for beginning to crystallise. r²SCAN relaxed the cells to zero pressure, though a cube keeps a shear stress of about 1 GPa, and aged them: it put a vacancy (neutral, and +2) or a proton at each O, or a hydride beside each metal atom, relaxed, undid that and relaxed again, and kept any form that was over 0.04 eV lower with no O–O or metal–metal bond. A wider search can still find lower ones. A sputtered or ALD film isn't made so, and its structure may differ.", "known_errors": "At 34 sites r²SCAN's search was repeated with twice the effort and another seed. Of their 60 forms, 49 kept their energy within 0.05 eV. Seven came out lower, by up to 0.4 eV (about 30% of r²SCAN's gap), and four higher, by up to 0.75. Forms in five compositions were relaxed again in cells eight times as large, in r²SCAN at the lower cutoff and with no new search. Some bare vacancies then gave their electrons to the band, and fell by 0.4 to 1.5 eV (30% of r²SCAN's gap or more), so the small cell can hold forms that a film wouldn't. They were all three neutral ones whose filled level lay within 0.3 eV of the conduction edge, three of 13 from there to 0.7, and seven of nine at +1 within 0.6, but none of 13 deeper forms. With electrons kept at the defect, 39 levels moved by 0.05 eV (root mean square; 4% of that gap), and 81 formation energies by 0.06, but 20 others, in which more than five atoms move over 0.5 Å, by 0.18 (15%). At the same structures, 16 r²SCAN levels differed in VASP by 0.04 eV, and 40 formation energies by 0.07 (root mean squares; 3 and 5% of the gap). From each method's conduction edge, 29 levels lay on average 0.57 eV higher in r²SCAN than in the RPA with G₀W₀'s edge, and 0.40 higher in HSE06 (19 and 14% of G₀W₀'s gap). DD-PBE0's and HISS's differed from the RPA's by 2 and 5% of it (root mean squares), though their gaps are 17% wider. Those tests were made before starts that rearrange the film were added at −1. With about twice the starts, that form's energy then stayed within 0.05 eV at 11 of 16 sites, fell at two, by up to 0.7 eV (about half of r²SCAN's gap), and rose at three, by up to 0.5. In cells eight times as large, 20 forms with two electrons trapped beside one H were relaxed again too. Five of the nine whose filled level lay over r²SCAN's conduction edge or within 0.3 eV of it gave them to the band, but none of 11 deeper ones. With their electrons kept, their levels moved by 0.05 eV (root mean square; 3% of r²SCAN's gap). ", "lab_check": "We found no measured thermodynamic level or formation energy of this defect in an amorphous film, so those and their trends with composition are unchecked. In crystalline ZnO, r²SCAN makes H on an O site a shallow donor, as is observed. Five of hydrogen's harmonic wavenumbers in crystalline ZnO and In₂O₃ were 5.3% from measured ones in r²SCAN (root mean square, with the stretches' anharmonicity taken out), which just misses our bar of 5%. This defect's two were 8% low and 5% high. HSE06's gap of amorphous InGaZnO₄ is 21% under measured ones, and DD-PBE0's and HISS's are 8 to 9% over.", "cell": {"atoms": "In32 Ga16 Zn24 O96", "side_Å": 12.91, "film's_density_g/cm³": 6.04}, "site": "cell 5, site 151 (In2Zn), an O that was chosen at random, apart from its cell's others", "that_O_in_the_perfect_film": {"its_metals_(and_how_many_O_each_has)": "Zn at 1.96 Å (4 O), In at 2.02 Å (5 O), In at 2.08 Å (5 O)", "Bader_charge_e": -1.25, "electron's_potential_energy_over_the_mean_at_O_eV": 0.65, "atoms_within_3.5_Å_xyz": "O 0.00 0.00 0.00; Zn 0.78 1.78 0.22; In -1.85 -0.56 -0.59; In 1.02 -0.42 -1.77; O 2.40 0.99 -0.77; O -0.73 -1.55 -2.25; O -2.62 0.06 1.35; O -0.43 2.87 -0.80; O 2.27 -2.18 -0.08; O 0.32 1.14 -2.99; O 1.50 2.14 1.96; O -1.18 -2.69 1.55; O -2.51 0.96 -2.00; Ga -1.07 2.19 -2.35; In 3.32 -0.43 0.55; O -0.73 0.53 3.33"}, "cell's_gap_eV": {"r²SCAN": 1.12, "HSE06": 2.2, "DD-PBE0": 3.06, "HISS": 3.15, "HSE06, relaxed": 2.27}, "calculated_static_permittivity_in_the_correction": 13.1, "charges": [{"charge": "+1", "starting_structures": "28", "hydrogen_is": "H on metal", "hydrogen": [{"nearest_O_Å": 2.638, "its_metals": "In at 1.87 Å (4 O), In at 2.06 Å (4 O), Zn at 2.21 Å (3 O)", "Bader_charge_e": -0.45}], "from_the_chosen_site_Å": 0.16, "film's_change": {"furthest_move": "O by 0.47 Å", "bonds_broken": "2 In–O", "bonds_made": "1 In–O and 1 Ga–O"}, "atoms_within_3.5_Å_xyz": "H 0.00 0.00 0.00; In -1.74 -0.42 -0.52; In 1.12 -0.28 -1.71; Zn 0.96 1.96 0.34; O -0.61 -1.40 -2.15; O 2.40 1.03 -0.54; O -0.55 2.67 -0.42; O -2.51 0.22 1.39; O 2.28 -2.03 -0.03; O 0.35 1.37 -2.71; O -1.10 -2.53 1.61; O -2.50 1.00 -1.90; O 1.41 2.30 2.13; Ga -1.18 2.41 -2.17", "H's_wavenumbers_cm⁻¹": [1330, 958, 645], "formation_energy_eV": {"r²SCAN": 2.58, "HSE06": 2.61, "DD-PBE0": 3.0, "HISS": 3.25, "HSE06, relaxed": 2.64}, "of_which_the_images'_correction_in_r²SCAN_eV": 0.13, "a_lower_form_one_hop_away": {"hop": "from H on metal to a hydroxyl", "barrier_in_r²SCAN_eV": 1.08, "formation_energy_eV": {"r²SCAN": 2.31, "HSE06": 2.29, "DD-PBE0": 2.7, "HISS": 3.06, "HSE06, relaxed": 2.33}}, "to_add_for_a_free_energy_eV": {"for its O, against 0.2 bar of O₂": {"100 °C": -0.39}, "for its H, against 0.05 bar of H₂": {"100 °C": 0.3}, "note": "Those two gases can't be in equilibrium together. In H₂, water sets a far lower potential for O, which wasn't calculated."}}, {"charge": "0", "starting_structures": "12, of which 3 gave electrons to the conduction band", "hydrogen_is": "H on metal", "hydrogen": [{"nearest_O_Å": 2.797, "its_metals": "In at 1.80 Å (4 O), Zn at 1.85 Å (3 O)", "Bader_charge_e": -0.41}], "trapped_electrons": {"of_the_highest_filled_level": "In with 3 O has 29% (and gains 0.54 e)"}, "from_the_chosen_site_Å": 0.07, "film's_change": {"furthest_move": "In by 1.72 Å", "move_over_0.5_Å": "1 In", "bonds_broken": "3 In–O", "bonds_made": "1 In–O and 1 Ga–O"}, "trapped_electrons'_Kohn–Sham_level_eV": {"r²SCAN": -0.08, "HSE06": -0.59, "DD-PBE0": -1.36, "HISS": -1.1, "HSE06, relaxed": -0.58}, "formation_energy_eV": {"r²SCAN": 4.36, "HSE06": 4.25, "DD-PBE0": 4.28, "HISS": 4.58, "HSE06, relaxed": 4.24}}, {"charge": "−1", "starting_structures": "111, of which 64 gave electrons to the conduction band and 4 trapped their charge elsewhere in the film", "hydrogen_is": "H on metal", "hydrogen": [{"nearest_O_Å": 2.64, "its_metals": "In at 1.76 Å (4 O), In at 2.14 Å (3 O)", "Bader_charge_e": -0.4}], "trapped_electrons": {"of_the_highest_filled_level": "In with 4 O has 16% (and gains 0.54 e), In with 3 O has 13% (and gains 0.57 e)", "closest_of_those_metals": "In–In at 2.86 Å, against 3.27 in the perfect film"}, "from_the_chosen_site_Å": 0.29, "film's_change": {"furthest_move": "O by 1.81 Å", "move_over_0.5_Å": "2 O and 1 Zn", "bonds_broken": "5 In–O", "bonds_made": "1 In–O, 1 Ga–O and 1 Zn–O"}, "atoms_within_3.5_Å_xyz": "H 0.00 0.00 0.00; In -1.61 -0.33 -0.62; In 1.30 -0.08 -1.70; O -0.40 -1.28 -2.27; O -2.41 0.28 1.34; O -0.42 2.69 -0.53; Zn 1.41 2.44 -0.09; O -0.90 -2.47 1.56; O 0.44 1.43 -2.87; In 3.24 -0.11 0.40; O 2.49 -2.15 -0.02; O -2.41 1.08 -1.99; O 1.52 2.35 1.84; O -0.51 0.75 3.29", "H's_wavenumbers_cm⁻¹": [1644, 833, 507], "trapped_electrons'_Kohn–Sham_level_eV": {"r²SCAN": -0.36, "HSE06": -0.99, "DD-PBE0": -1.77, "HISS": -1.53, "HSE06, relaxed": -1.05}, "formation_energy_eV": {"r²SCAN": 4.43, "HSE06": 3.98, "DD-PBE0": 3.64, "HISS": 3.94, "HSE06, relaxed": 3.95}, "of_which_the_images'_correction_in_r²SCAN_eV": 0.07, "to_add_for_a_free_energy_eV": {"for its O, against 0.2 bar of O₂": {"100 °C": -0.39}, "for its H, against 0.05 bar of H₂": {"100 °C": 0.3}, "note": "Those two gases can't be in equilibrium together. In H₂, water sets a far lower potential for O, which wasn't calculated."}}], "level_(+1/−1)_from_the_conduction_edge_eV": {"r²SCAN": 0.92, "HSE06": 0.68, "DD-PBE0": 0.32, "HISS": 0.34, "HSE06, relaxed": 0.65}, "that_level_with_the_lower_forms_one_hop_away_eV": {"r²SCAN": 1.06, "HSE06": 0.84, "DD-PBE0": 0.47, "HISS": 0.44, "HSE06, relaxed": 0.81}, "stable_charge_at_the_conduction_edge,_before_any_hop": {"r²SCAN": "+1", "HSE06": "+1", "DD-PBE0": "+1", "HISS": "+1", "HSE06, relaxed": "+1"}, "those_methods_agree_on_it": true, "formation_energy_of_this_site's_vacancy_with_no_H,_before_any_settling_elsewhere,_by_charge_eV": {"+2": {"r²SCAN": 2.89, "HSE06": 3.02, "DD-PBE0": 3.78, "HISS": 4.13, "HSE06, relaxed": 3.09}, "0": {"r²SCAN": 3.11, "HSE06": 2.93, "DD-PBE0": 2.98, "HISS": 3.39, "HSE06, relaxed": 2.92}}, "energy_of_filling_it_from_H₂,_for_each_H,_with_electrons_at_the_conduction_edge_eV": {"from charge 0 to +1": {"r²SCAN": -0.53, "HSE06": -0.31, "DD-PBE0": 0.02, "HISS": -0.13, "HSE06, relaxed": -0.28}, "from charge +2 to +1": {"r²SCAN": -0.31, "HSE06": -0.4, "DD-PBE0": -0.79, "HISS": -0.87, "HSE06, relaxed": -0.45}}, "notes": ["At charge 0, in r²SCAN, HSE06 and relaxed HSE06, the highest filled level lies over the conduction edge or within 0.6 eV of it, so in a larger cell the band may take its electrons."], "note_on_the_runs": "A run of rough relaxations has up to four, with the time of all and the steps of the longest.", "run_times": ["rough r²SCAN relaxations of a search, in our DFT code, 13 runs (168 atoms): 48 to 432 s each on 8 vCPUs (AMD EPYC).", "relaxations with a learned potential, and not DFT, 2 runs (168 atoms): 7 to 9 s each on one shared H100.", "rough r²SCAN relaxations of a search, in our DFT code, 42 runs (168 atoms): 142 to 4,042 s each on 4 vCPUs (AMD EPYC, AMD EPYC 9755, Intel Xeon).", "r²SCAN relaxation and single point, in our DFT code, 7 runs (168 atoms): 179 to 641 s each on 8 vCPUs (AMD EPYC, AMD EPYC 9755, Intel Xeon).", "single points in HSE06, DD-PBE0, HISS, with the search for lower states, in our DFT code, 3 runs (168 atoms): 41 to 137 s each on one H100.", "HSE06 relaxation and single point, in our DFT code, 3 runs (168 atoms): 23 to 77 s each on one H100.", "single points in HSE06, DD-PBE0, HISS, with the search for lower states, in our DFT code, 2 runs (168 atoms): 50 to 76 s each on one H200.", "HSE06 relaxation and single point, in our DFT code, 2 runs (168 atoms): 23 to 30 s each on one H200.", "r²SCAN force constants by finite differences, in our DFT code, 3 runs (168 atoms): 200 to 271 s each on 8 vCPUs (AMD EPYC, AMD EPYC 9755).", "the molecule O₂ in each method, in our DFT code (2 atoms): 291 s on 8 vCPUs (AMD EPYC).", "the molecule H₂ in each method, in our DFT code (2 atoms): 179 s on 8 vCPUs (AMD EPYC).", "single points in r²SCAN, HSE06, DD-PBE0, HISS, with the search for lower states, in our DFT code (168 atoms): 124 s on one H200.", "single points in HSE06, with the search for lower states, in our DFT code (168 atoms): 43 s on one H200."]}